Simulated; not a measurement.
{"formula": "Bi2Sn2Te5", "space_group": "P-3m1", "property": "Mössbauer parameters", "of": {"nucleus": "119Sn"}, "method": {"name": "r²SCAN+rVV10", "program": "dft", "known_error": "These runs use's own PAW data, which differ from the ground state's."}, "notes": ["The parameters are for atoms at rest. Velocities are for the γ ray of 23.87 keV. The splitting has the sign of eQVzz, for the excited level's tabulated quadrupole moment Q of −132 mb (Stone, IAEA, INDC(NDS)-0833, 2021).", "The isomer shift is against CaSnO₃ or SnO₂, from the density at the nucleus by a straight line that is fitted to the measured shifts of 27 sites. How well it ranks similar crystals hasn't been tested.", "Spin–orbit coupling is left out, which can move the gradients at and beside Bi, Sn and Te. In our tests it moved some heavy elements' by next to nothing, and Bi's in Bi₂Se₃ by over half."], "caution": "The crystal's structure or ground state is in some doubt; see the notes after the results.", "structure": {"cell": {"a": 4.399, "c": 18.204}, "sites": [["Bi", "2d", "1/3", "2/3", 0.1115], ["Sn", "2c", 0, 0, 0.334], ["Te", "1a", 0, 0, 0], ["Te", "2d", "1/3", "2/3", 0.4183], ["Te", "2d", "1/3", "2/3", 0.7936]], "relaxed_in": "r²SCAN+rVV10", "starting_structure": "a calculated one from the Alexandria database"}, "values": {"sites": {"Sn": {"isomer_shift_mm_per_s": 3.1, "quadrupole_splitting_mm_per_s": 0.4, "Vzz_1e21_V_per_m2": -4.81, "asymmetry": 0, "Vzz_axis": "along c"}}}, "ground_state": {"method": "r²SCAN+rVV10", "program": "dft", "energy_above_hull_meV_per_atom": 27, "magnetic_order": "none"}, "notes_on_the_results": {"notes": ["By Löwdin's projections in the DFT code, Sn's valence shell holds 1.80 s and 2.13 p electrons, of which the p orbital along the axis of Vzz holds 0.77 electrons, and the two across it 0.68 each on average. These counts move charge from anions to cations, so they compare only between sites with like neighbours, and to about 0.03 electron. In our tests an imbalance of under 0.2 electron followed the gradient poorly. In a few test crystals an s electron was worth about +3.6 mm/s of shift, and a p electron −0.4.", "The remaining notes are on the crystal's structure and ground state.", "Another structure of this formula, one from OQMD in space group P-3m1 too but with its atoms arranged differently, lies 24 meV per atom below the crystal.", "The ground state's bands, in r²SCAN+rVV10, touch or overlap only slightly, and that functional can close a real gap."]}, "run_times": {"this_property": ["r²SCAN+rVV10 single point with electric field gradients (9 atoms, 1,815 k-points): 80 s on 4 vCPUs (Intel Xeon).", "r²SCAN+rVV10 single point with electric field gradients on a coarser k-mesh as a check (9 atoms, 900 k-points): 2.1 min on 4 vCPUs (Intel Xeon).", "r²SCAN+rVV10 single point (9 atoms, 162 k-points): 27 s on 4 vCPUs (AMD EPYC).", "Together these used 15 vCPU-minutes."]}}